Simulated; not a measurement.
{"formula": "Y3NbCo8", "space_group": "R3m", "property": "Bader charges", "method": {"name": "r²SCAN, with Bader's analysis of the density", "program": "our DFT code", "known_error": "In our tests on over 100 crystals, our DFT code's and VASP's mean charges of an element differed by 0.01 e in the median, and by about 0.3 e at most, in perchlorates, where our DFT code's match a calculation with all the electrons."}, "notes": ["Sites are numbered by element in the order of the structure's list, and are given only where an element's atoms differ by 0.05 e or more.", "A Bader charge is not an oxidation state: in a salt it's usually smaller, and in an alloy it also counts how the atoms share the space.", "Our own script averages the atoms' charges, and gives any maximum of the density on a bond between two like atoms of a non-metal or metalloid to those atoms.", "Electrons between the atoms, as in an electride, count as an atom's unless the density has a maximum there.", "The remaining notes are on the crystal's structure and ground state.", "r²SCAN puts the magnetic metals Cr, Fe and Co too low in energy beside many of their compounds, so one that has been made can seem unstable, most of all where that element is among its competing phases.", "r²SCAN can give a metal moments that are too large, or that the real one lacks, and can choose the wrong order."], "caution": "The crystal's structure or ground state is in some doubt; see the notes after the results.", "values": {"mean_charges_e": {"Y": 1.46, "Nb": 0.83, "Co": -0.65}, "charges_of_unlike_sites_e": {"Co1": -0.56, "Co2": -0.74, "Co3": -0.64, "Co4": -0.66}, "mean_basin_volumes_Å3": {"Y": 14.0, "Nb": 16.2, "Co": 14.8}}, "structure": {"cell": {"a": 4.999, "c": 24.438}, "sites": [["Y", "3a", 0, 0, 0], ["Y", "3a", 0, 0, 0.1261], ["Y", "3a", 0, 0, 0.5014], ["Nb", "3a", 0, 0, 0.6247], ["Co", "3a", 0, 0, 0.3131], ["Co", "3a", 0, 0, 0.8123], ["Co", "9b", 0.1643, 0.8357, 0.8993], ["Co", "9b", 0.1688, 0.8312, 0.3932]], "relaxed_in": "r²SCAN", "starting_structure": "a calculated one from the Alexandria database"}, "ground_state": {"method": "r²SCAN", "program": "our DFT code", "energy_above_hull_meV_per_atom": 116, "magnetic_order": "ferrimagnetic", "kind_of_order_is_decided_in_this_method": false}, "notes_on_the_results": {"notes": ["The remaining notes are on the crystal's structure and ground state.", "The magnetic order is undecided, since the lowest states are too close to rank with confidence."]}, "run_times": {"this_property": ["Our DFT code, r²SCAN single point with Bader charges (12 atoms, 512 k-points, spin-polarised): 89 s on 16 vCPUs (Intel Xeon)."]}}